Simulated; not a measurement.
{"formula": "HoPO4", "space_group": "I4_1/amd", "property": "effective masses", "method": {"name": "r²SCAN without spin–orbit coupling or phonons, as the bare bands' conductivity masses, averaged over each edge's carriers at 300 K", "program": "Our DFT code and BoltzTraP2 26.3.1"}, "notes": ["A carrier's mass is the harmonic mean over directions.", "The distance to the next band is the least at one k-point, among the states within 0.1 eV of the edge.", "Real 4f levels, which are left out, can lie within the gap, and then take the place of a band edge.", "Coordinates of k are in the reciprocal axes of the conventional cell.", "The remaining notes are on the crystal's structure and ground state.", "Ho is calculated as trivalent, with its 4f electrons held in the core, so their moment and levels are left out. Its PAW file is pslibrary's, regenerated with an added f projector that was set by agreement with VASP.", "The gap in r²SCAN is usually too narrow, but the 4f levels that are left out, above all Pr's and Tb's, can really lie inside a wide gap, and make the real one narrower still."], "caution": "Some of these results are doubtful; see the notes after them.", "values": {"electron_mass_mₑ": 1.5, "electron_masses_by_direction_mₑ": {"in the ab plane": 1.4, "along c": 1.9}, "electron_density_of_states_mass_mₑ": 3.8, "effective_density_of_conduction_states_at_300_K_per_cm3": 1.9e+20, "conduction_bottom_at": "near k = (0.34, 0.34, 0)", "distance_to_the_next_conduction_band_eV": 0.05, "hole_mass_mₑ": 3.0, "hole_masses_by_direction_mₑ": {"in the ab plane": 2.3, "along c": 8.2}, "hole_density_of_states_mass_mₑ": 4.2, "effective_density_of_valence_states_at_300_K_per_cm3": 2.1e+20, "valence_top_at": "Γ", "distance_to_the_next_valence_band_eV": 0.06}, "structure": {"origin_choice": 2, "cell": {"a": 6.862, "c": 5.993}, "sites": [["Ho", "4a", 0, 0.75, 0.125], ["P", "4b", 0, 0.25, 0.375], ["O", "16h", 0, 0.0746, 0.2146]], "relaxed_in": "r²SCAN", "starting_structure": "a measured one from the Crystallography Open Database"}, "ground_state": {"method": "r²SCAN", "program": "our DFT code", "energy_above_hull_meV_per_atom": 0, "magnetic_order_without_4f_moments": "none"}, "notes_on_the_results": {"notes": ["HSE06 puts the conduction bottom at Γ, so the electrons' masses may differ from these.", "The remaining notes are on the crystal's structure and ground state.", "Learned potentials relaxed some other structures of this formula and put them higher, and DFT didn't calculate them, so one may still be lower."], "on_the_method": {"known_error": "We have no test on bands as narrow as its holes', whose masses depend strongly on the functional, and whose real carriers often hop as small polarons."}}, "run_times": {"this_property": ["Our DFT code, r²SCAN single point with band energies, 2 runs (12 atoms, 4×4×4 k-mesh): 4 s (bands at 1 k-point) and 8 s (bands at 46 k-points) on 4 vCPUs (AMD EPYC).", "Our DFT code, r²SCAN single point with band energies, 5 runs (12 atoms, 4×4×4 k-mesh): from 6 s (bands at 137 k-points) to 10 s (bands at 320 k-points) on 16 vCPUs (AMD EPYC), summing to 39 s.", "BoltzTraP2, band interpolation and Boltzmann transport (12 atoms, 5 bands, 633 irreducible k-points): 28 s on 4 vCPUs (AMD EPYC).", "Together these used 13 vCPU-minutes."]}}